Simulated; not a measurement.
{"formula": "SrLa2Fe2O7", "space_group": "I4mm", "property": "surface energy and band edges", "of": {"face": "(2 1 5)", "terminations": ["3 O (out of 5 O), with La at 0.66 Å beneath it as cut", "2 O (out of 5 O), with SrLaFe2O2 at 0.80 Å beneath it as cut"]}, "method": {"name": "r²SCAN+U (U = 2.5 eV on Fe) on a slab", "program": "dft"}, "notes": ["The cut shares one plane's atoms unevenly between the two sides, and a face that ends in a whole plane can have very different values.", "The slab's two sides differ, so its energy and stress are their means, and any pair of numbers is in the order of the terminations.", "With a U, the d or f electrons at a face may have several states, and no other was sought.", "The slab is bare and stoichiometric. A learned potential (PET-OMat) chose its cut.", "The remaining notes are on the crystal's structure and ground state.", "In our tests on oxides, the gap in r²SCAN with a U missed measured ones by 0.5 eV on average, and was about as often too wide as too narrow.", "r²SCAN+U can choose the wrong magnetic order, or give one to a crystal that really has none."], "caution": "Some of these results are doubtful; see the notes after them.", "values": {"mean_surface_energy_J_per_m2": null, "ionisation_energy_eV": null, "electron_affinity_eV": null}, "structure": {"cell": {"a": 3.905, "c": 20.406}, "sites": [["Sr", "2a", 0, 0, 0], ["La", "2a", 0, 0, 0.177], ["La", "2a", 0, 0, 0.3654], ["Fe", "2a", 0, 0, 0.5821], ["Fe", "2a", 0, 0, 0.7787], ["O", "2a", 0, 0, 0.4805], ["O", "2a", 0, 0, 0.683], ["O", "2a", 0, 0, 0.882], ["O", "4b", 0, 0.5, 0.0903], ["O", "4b", 0, 0.5, 0.2815]], "relaxed_in": "r²SCAN+U (U = 2.5 eV on Fe)", "starting_structure": "a calculated one from the Materials Project", "slab": {"atoms": 264, "thickness_A": 17.7, "surface_cell": {"a": 11.93, "b": 17.17, "gamma": 71.2}}}, "ground_state": {"method": "r²SCAN+U", "program": "dft", "energy_above_hull_meV_per_atom": 31, "magnetic_order": "antiferromagnetic"}, "notes_on_the_results": {"notes": ["As cut, the slab has an electric field inside, from a polar cut or from charge that passes between its sides, and it wasn't relaxed. Another termination of this face needn't have one. Such a field tilts a slab's levels, and makes its energy depend on its thickness. So its figures are unreliable, and none is given as a value.", "The cut breaks 18.6 La–O (2.35 to 2.89 Å), 8.3 Sr–O (2.41 to 2.79 Å) and 7.2 Fe–O (1.95 to 2.06 Å) bonds per nm², for the two new faces together."], "on_the_method": {"known_error": "None applies, since it gives no value."}}, "run_times": {"this_property": ["The learned potential PET-OMat, first guess at the structure, which DFT may not use (24 atoms): 8 s on 4 vCPUs (Intel Xeon).", "The learned potential PET-OMat, screening and relaxations of candidate slabs, 10 runs: from 8 s (at most 96 atoms) to 9.6 min (at most 96 atoms, 9 faces) on 16 vCPUs, summing to 36 min.", "r²SCAN+U single point, 11 runs (spin-polarised, cell with vacuum): from 8.6 min (216 atoms, 8 k-points) to 2.2 h (192 atoms, 28 k-points) on 32 vCPUs (Intel Xeon), summing to 8.9 h.", "r²SCAN+U single point, 3 runs (24 atoms, spin-polarised): from 78 s (40 k-points) to 1.7 min (42 k-points) on 4 vCPUs (Intel Xeon), summing to 4.5 min.", "r²SCAN+U single point, 22 runs (spin-polarised): from 28 s (24 atoms, 66 k-points) to 28 min (192 atoms, 6 k-points, cell with vacuum) on 16 vCPUs (Intel Xeon), summing to 3.5 h.", "r²SCAN+U relaxation in a fixed cell, 5 runs (spin-polarised, cell with vacuum): from 5.7 min (72 atoms, 6 k-points, 8 steps) to 43 min (216 atoms, 3 k-points, 8 steps) on 16 vCPUs (Intel Xeon), summing to 96 min.", "r²SCAN+U relaxation in a fixed cell (216 atoms, 6 k-points, spin-polarised, cell with vacuum, 9 steps): 23 min on 32 vCPUs (Intel Xeon).", "r²SCAN+U single point with band energies, 2 runs (216 atoms, 8 k-points, bands at 11 k-points, spin-polarised, cell with vacuum): 25 to 33 min each on 32 vCPUs (Intel Xeon).", "r²SCAN+U single point with band energies (24 atoms, 20 k-points, bands at 1 k-point, spin-polarised): 40 s on 4 vCPUs (Intel Xeon).", "r²SCAN+U single point with band energies (120 atoms, 12 k-points, bands at 22 k-points, spin-polarised, cell with vacuum): 15 min on 16 vCPUs (Intel Xeon).", "HSE06 single point with band energies (24 atoms, 20 k-points, bands at 7 k-points, spin-polarised): 2.5 min on 16 vCPUs (Intel Xeon).", "HSE06 single point, 2 runs (144 atoms, 3 k-points, spin-polarised, cell with vacuum): 16 to 19 min each on 32 vCPUs (Intel Xeon).", "HSE06 single point (72 atoms, 6 k-points, spin-polarised, cell with vacuum): 18 min on 16 vCPUs (Intel Xeon).", "r²SCAN+U single point, out of memory (264 atoms, 20 k-points, spin-polarised, cell with vacuum): 16 s on 32 vCPUs (Intel Xeon).", "Together these used 449 vCPU-hours.", "These runs were for 9 cuts of its faces together."]}}